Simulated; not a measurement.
{"series": "The residual resistivity of Al3Li (L12) with defects, about 6 for each 100 of all the crystal's sites", "what_changes": "the defect", "about": "These values are gathered from the members' own records, and the series may have further members that aren't given here. A pair of members is compared in the methods that have both. The methods disagree on it if two put it in opposite orders, each by more than any stated margin, and it's otherwise too close to tell if one is within that margin. Signs are counted likewise. A percentage is null where the mean size is within the margin. Agreement between methods doesn't show that they're right.", "quantities": [{"quantity": "the residual resistivity, in µΩ·cm", "methods_and_checks": ["The Kubo–Greenwood formula on plane-wave DFT in VASP, with our own extrapolation from an added scattering rate η to none, in three random supercells of about 200 sites, with their atoms at rest after relaxations by a learned potential and then PBEsol. The cells' scatter leaves a value unsure by several per cent or more, in all the methods alike, so close members' order is unsure. We didn't calculate whether a crystal would hold so much disorder. We compared about 680 of our results with about 3 defects for each 100 sites, in PBEsol, with the dilute limit by another method and program, which they needn't match exactly. In hosts with ample carriers, about 530 defects with no spin gave a median of 0.99 times that limit, with four fifths between 0.78 and 1.22 times, and all between 0.3 and 2.5. Another 70 weak scatterers, whose limit is under 5 µΩ·cm, gave 0.8 to 2.3 times, and 34 that were run with spin 0.2 to 1.9. In semimetals and other hosts with few carriers, 46 gave 0.1 to 3.3 times. That leaves out the cases that we call unresolved and ten whose guests lay in another place, and no larger amount was compared. The functionals share these errors, so their spread is no bound on them. This method narrowly passed its lab check on crystals. r²SCAN (or PBEsol, for three with moments) was off by a factor of 1.32 on average, where our limit for passing is 1.35, against the measured residual resistivities of 21 crystals with 2 to 26% of vacancies or solutes. It gave 0.6 to 1.3 times the measured value, but 3.5 times for one nitride whose perfect crystal is unstable. It put in the right order all ten pairs that differ only in amount, and whose measured values differ by over 20%. None had interstitials or exchanged atoms, and none was of NiAl, TiN, Ru, Mo, Rh or Ir."], "members": [{"member": "Al on sites of Li", "r²SCAN": 8.4, "PBEsol": 8.2, "LDA": 8.2}, {"member": "Li on sites of Al", "r²SCAN": 17.2, "PBEsol": 16.1, "LDA": 16.0}, {"member": "vacancies on sites of Al", "r²SCAN": 28.1, "PBEsol": 26.5, "LDA": 26.6}, {"member": "vacancies on sites of Li", "note": "In r²SCAN, PBEsol and LDA a higher range of η moves the value by over 20%.", "r²SCAN": 1.3, "PBEsol": 1.4, "LDA": 1.4}], "agreement": {"margin": 2.0, "all methods": {"on_each_member's_sign": {"agree": 3, "disagree": 0, "too_close_to_tell": 1}, "on_each_pair's_order": {"agree": 6, "disagree": 0}}, "PBEsol against r²SCAN": {"on_each_member's_sign": {"agree": 3, "disagree": 0, "too_close_to_tell": 1}, "on_each_pair's_order": {"agree": 6, "disagree": 0}, "mean_difference": -0.7, "mean_absolute_difference_as_percent_of_the_mean_size": 5.5, "mean_absolute_difference_in_changes_between_members_as_percent_of_their_mean_size": 6.7}, "LDA against r²SCAN": {"on_each_member's_sign": {"agree": 3, "disagree": 0, "too_close_to_tell": 1}, "on_each_pair's_order": {"agree": 6, "disagree": 0}, "mean_difference": -0.7, "mean_absolute_difference_as_percent_of_the_mean_size": 5.5, "mean_absolute_difference_in_changes_between_members_as_percent_of_their_mean_size": 6.5}}}]}